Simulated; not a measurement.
{"formula": "Cr2TiSe4", "space_group": "C2/m", "property": "relaxed structure and formation energy", "method": {"name": "r²SCAN", "program": "dft", "known_error": "On magnetic metals in our tests, it missed measured formation enthalpies by 0.08 eV per atom and volumes by 2% on average. Its competing phases and elements may have used any of our builds. Put on one zero, their energies agreed within 0.13 meV per atom in nine of ten, but about one magnetic run in fifty ended in another state."}, "notes": ["A learned potential took the relaxation's first steps, and DFT finished it. No distortion of lower symmetry was looked for, except any that an order of spins or orbitals brings, so the crystal may be unstable against one.", "The hull is built from a list of measured and predicted phases of these elements, in the same method. Most of those were relaxed by a learned potential and then loosely by DFT, which in a few left the potential's cell as it was.", "In our tests the cohesive energies of 22 transition metals missed by 0.4 eV per atom on average, and a compound carries its elements' errors in proportion.", "A label such as Se1 counts that element's sites, in the structure's order.", "The relaxed crystal is itself among the listed phases, one from the Materials Project.", "r²SCAN can give a metal moments that are too large, or that the real one lacks, and can choose the wrong order."], "caution": "Some of these results are doubtful; see the notes after them.", "structure": {"cell": {"a": 13.605, "b": 3.649, "c": 6.488, "beta": 117.96}, "sites": [["Cr", "4i", 0.2619, 0, 0.2783], ["Ti", "2a", 0, 0, 0], ["Se", "4i", 0.1266, 0, 0.4485], ["Se", "4i", 0.3658, 0, 0.0276]], "relaxed_in": "r²SCAN", "before_relaxation": {"source": "a calculated one from the Materials Project", "space_group": "C2/m", "cell": {"a": 13.478, "b": 3.643, "c": 6.523, "beta": 118.34}, "sites": [["Cr", "4i", 0.261, 0, 0.2788], ["Ti", "2a", 0, 0, 0], ["Se", "4i", 0.1242, 0, 0.4469], ["Se", "4i", 0.3659, 0, 0.0273]]}}, "values": {"formation_energy_eV_per_atom": -1.011, "energy_above_hull_meV_per_atom": 0, "cohesive_energy_eV_per_atom": 4.12, "band_gap_eV": 0.0, "states_at_fermi_level_per_eV_per_atom": 0.11, "unenhanced_sommerfeld_coefficient_mJ_per_K2_per_mol_of_atoms": 0.26, "density_g_per_cm3": 5.46, "volume_Å3_per_atom": 20.32, "magnetic_order": "ferromagnetic", "kind_of_order_is_decided_in_this_method": true, "net_moment_μB_per_formula_unit": 8.0, "dimensions_of_bonding": 3, "is_polar": false, "nearest_neighbours_Å": {"Cr–Se": 2.5, "Ti–Se": 2.6}, "neighbours": {"Cr": "6 Se at 2.50 to 2.66 Å and 1 Ti at 3.15 Å [CrSe₆ octahedron, angles 84 to 97°]", "Ti": "6 Se (2 at 2.60 and 4 at 2.65 Å) and 2 Cr at 3.15 Å [TiSe₆ octahedron]", "Se1": "3 Cr (2 at 2.50 and 1 at 2.55 Å) and 1 Ti at 2.60 Å", "Se2": "3 Cr (1 at 2.61 and 2 at 2.66 Å) and 2 Ti at 2.65 Å"}, "shortest_distances_of_other_pairs_Å": {"Cr–Cr": 3.55, "Ti–Ti": 3.65}, "lowest_mixture_of_other_formulas": [{"formula": "Cr3Se4", "space_group": "C2/m", "share_of_atoms": 0.5, "formation_energy_eV_per_atom": -0.826, "structure_is_from": "the Materials Project"}, {"formula": "CrTi2Se4", "space_group": "C2/m", "share_of_atoms": 0.5, "formation_energy_eV_per_atom": -1.19, "structure_is_from": "the Materials Project"}], "energy_above_that_mixture_meV_per_atom": -3}, "notes_on_the_results": {"notes": ["The states at the Fermi level are averaged over about 0.1 eV. Its bands overlap so little that this average may be what gives it most of them, so they and the Sommerfeld coefficient are only rough.", "Through its 6 Se, Cr shares a face with 1 Ti, edges with 6 Cr, and corners with 6 Ti. Through its 6 Se, Ti shares faces with 2 Cr, edges with 2 Ti, and corners with 12 Cr.", "The formation energy is relative to antiferromagnetic bcc Cr, ω-Ti (lower in r²SCAN than its usual form) and trigonal Se.", "Another structure of this formula, one from the Materials Project in space group Cm, lies 17 meV per atom above the crystal.", "It has no gap, as the valence and conduction bands overlap, by at least 0.08 eV.", "Its bands, in r²SCAN, touch or overlap only slightly, and that functional can close a real gap."]}, "run_times": {"relaxation_and_ground_state": ["r²SCAN single point (7 atoms, 64 k-points, spin-polarised): 11 s on 4 vCPUs (AMD EPYC).", "r²SCAN single point, 23 runs (spin-polarised): from 8 s (7 atoms, 324 k-points, light settings) to 66 s (28 atoms, 144 k-points, light settings) on 16 vCPUs (AMD EPYC), summing to 8.0 min.", "r²SCAN relaxation, 4 runs (spin-polarised): from 21 s (7 atoms, 288 k-points, 7 steps) to 74 s (28 atoms, 32 k-points, 6 steps) on 16 vCPUs (AMD EPYC), summing to 2.7 min.", "r²SCAN single point (7 atoms, 324 k-points, spin-polarised, light settings): 1.7 min on 16 vCPUs (AMD EPYC).", "r²SCAN single point with band energies, 4 runs (7 atoms, 648 k-points, spin-polarised): from 19 s (bands at 69 k-points) to 34 s (bands at 414 k-points) on 16 vCPUs (AMD EPYC), summing to 95 s.", "Together these used 3.7 vCPU-hours."]}}